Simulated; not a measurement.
{"formula": "Bi3Pt3O11", "space_group": "Pn-3", "property": "relaxed structure and formation energy", "method": {"name": "r²SCAN", "program": "dft", "known_error": "On oxides and halides in our tests, it missed measured formation enthalpies by 0.07 eV per atom and volumes by 1% on average. Its competing phases and elements may have used any of our builds. Put on one zero, their energies agreed within 0.13 meV per atom in nine of ten, but about one magnetic run in fifty ended in another state."}, "notes": ["A learned potential took the relaxation's first steps, and DFT finished it. No distortion of lower symmetry was looked for, except any that an order of spins or orbitals brings, so the crystal may be unstable against one.", "The values with spin–orbit coupling rest on a further run, with no atom moved. All the others leave it out. In our tests on four compounds of Pb, formation energies lay 0.12 eV per atom below measured enthalpies on average without the coupling, and 0.03 below with it.", "The hull is built from a list of measured and predicted phases of these elements, in the same method. Most of those were relaxed by a learned potential and then loosely by DFT, which in a few left the potential's cell as it was.", "In our tests the cohesive energies of 22 transition metals missed by 0.4 eV per atom on average, and a compound carries its elements' errors in proportion.", "Without spin–orbit coupling, which lowers free atoms of Tl, Pb, Bi and Po, the cohesive energy is too high.", "The states at the Fermi level are averaged over about 0.1 eV.", "A label such as Bi1 counts that element's sites, in the structure's order.", "The formation energy is relative to rhombohedral Bi, fcc Pt and O₂ molecules.", "Our list of phases has no other structure of this formula, so none was compared."], "structure": {"origin_choice": 2, "cell": {"a": 9.41}, "sites": [["Bi", "4b", 0, 0, 0], ["Bi", "8e", 0.3825, 0.3825, 0.3825], ["Pt", "12g", 0.0923, 0.75, 0.25], ["O", "8e", 0.1476, 0.1476, 0.1476], ["O", "12f", 0.6055, 0.25, 0.25], ["O", "24h", 0.0389, 0.0824, 0.7557]], "relaxed_in": "r²SCAN", "before_relaxation": {"source": "a calculated one from the Materials Project", "space_group": "Pn-3", "origin_choice": 2, "cell": {"a": 9.407}, "sites": [["Bi", "4b", 0, 0, 0], ["Bi", "8e", 0.3827, 0.3827, 0.3827], ["Pt", "12g", 0.092, 0.75, 0.25], ["O", "8e", 0.1472, 0.1472, 0.1472], ["O", "12f", 0.6046, 0.25, 0.25], ["O", "24h", 0.0385, 0.0814, 0.7556]]}}, "values": {"formation_energy_eV_per_atom": -0.992, "energy_above_hull_meV_per_atom": 0, "cohesive_energy_eV_per_atom": 4.24, "band_gap_eV": 0.0, "states_at_fermi_level_per_eV_per_atom": 0.35, "unenhanced_sommerfeld_coefficient_mJ_per_K2_per_mol_of_atoms": 0.82, "density_g_per_cm3": 11.07, "volume_Å3_per_atom": 12.25, "magnetic_order": "none", "formation_energy_with_spin_orbit_eV_per_atom": -0.924, "band_gap_with_spin_orbit_eV": 0.0, "states_at_fermi_level_with_spin_orbit_per_eV_per_atom": 0.32, "dimensions_of_bonding": 3, "is_polar": false, "nearest_neighbours_Å": {"Pt–O": 1.99, "Bi–O": 2.25}, "neighbours": {"Bi1": "8 O (2 at 2.40 and 6 at 2.45 Å) [BiO₈ cube]", "Bi2": "9 O (3 at 2.25, 3 at 2.72 and 3 at 2.74 Å) [distorted BiO₃ trigonal pyramid]", "Pt": "6 O (2 at 1.99, 2 at 2.00 and 2 at 2.01 Å) [PtO₆ octahedron, angles 85 to 104°]", "O1": "4 Bi (3 at 2.25 and 1 at 2.40 Å)", "O2": "2 Pt at 2.01 Å (95° apart) and 2 Bi at 2.74 Å", "O3": "2 Pt at 1.99 and 2.00 Å (125° apart) and 2 Bi at 2.45 and 2.72 Å"}, "shortest_distances_of_other_pairs_Å": {"Pt–Pt": 2.97, "Bi–Pt": 3.44, "Bi–Bi": 3.53}, "lowest_mixture_of_other_formulas": [{"formula": "Bi2Pt2O7", "space_group": "Fd-3m", "share_of_atoms": 0.971, "formation_energy_eV_per_atom": -0.978, "structure_is_from": "the Materials Project"}, {"formula": "O2", "space_group": "C2/m", "share_of_atoms": 0.029, "formation_energy_eV_per_atom": -0.028, "structure_is_from": "the Materials Project"}], "energy_above_that_mixture_meV_per_atom": -41}, "notes_on_the_results": {"notes": ["Through its 8 O, Bi1 shares edges with 6 Bi and 6 Pt. Through its 9 O, Bi2 shares faces with 3 Bi, edges with 3 Bi and 3 Pt, and corners with 6 Pt. Through its 6 O, Pt shares edges with 4 Bi and 1 Pt, and corners with 4 Bi and 4 Pt (Pt–O–Pt 125°).", "The relaxed crystal is itself among the listed phases, one from the Materials Project, and the Materials Project or the COD lists a sample in its space group.", "Weak moments appear on a coarse mesh of k-points, but not on the finest.", "Its Fermi level lies about 0.2 eV below a gap of about 1.3 eV, with 4 holes between them for every 68 atoms."]}, "run_times": {"relaxation_and_ground_state": ["The learned potential PET-MAD, first guess at the structure, which DFT may not use (68 atoms): 13 s on 4 vCPUs (Intel Xeon).", "r²SCAN single point, 11 runs: from 8 s (68 atoms, 3×3×3 k-mesh, light settings) to 2.3 min (68 atoms, 3×3×3 k-mesh, spin-polarised, light settings) on 16 vCPUs (AMD EPYC), summing to 8.2 min.", "r²SCAN relaxation (68 atoms, 54 k-points, spin-polarised, 5 steps): 56 s on 16 vCPUs (AMD EPYC).", "r²SCAN single point with band energies (68 atoms, 54 k-points, bands at 32 k-points): 36 s on 16 vCPUs (AMD EPYC).", "r²SCAN single point with density of states (68 atoms, 3×3×3 k-mesh, 6×6×6 k-mesh for the density of states): 20 s on 16 vCPUs (AMD EPYC).", "r²SCAN+SOC single point with density of states (68 atoms, 3×3×3 k-mesh, 6×6×6 k-mesh for the density of states): 1.7 min on 16 vCPUs (AMD EPYC).", "Together these used 3.2 vCPU-hours."]}}